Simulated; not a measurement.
{"formula": "NaLi2PuBr8", "space_group": "P-1", "property": "effective masses", "method": {"name": "r²SCAN+rVV10 without spin–orbit coupling or phonons, as the bare bands' conductivity masses, averaged over each edge's carriers at 300 K", "program": "The DFT code and BoltzTraP2 26.3.1"}, "notes": ["A carrier's mass is the harmonic mean over directions.", "The distance to the next band is the least at one k-point, among the states within 0.1 eV of the edge.", "The moments are held in their order, which a real crystal may have lost at 300 K. Another order, even of nearly the same energy, can halve or double a heavy mass.", "Values are capped at 50 mₑ. A heavier mass is only rough, and the interpolation's noise can make it far too light.", "In reality an actinide's 5f bands are much changed by spin–orbit coupling and by correlation, which are left out, so the figures for any edge that is made of them are only a rough guide.", "The remaining notes are on the crystal's structure and ground state.", "A partly filled 5f shell has several states in r²SCAN, and a calculation can end in one that is up to 0.1 eV per atom above the lowest, with another gap and another ranking of the magnetic orders.", "r²SCAN puts the filled 5f levels of plutonium too high and the empty ones too low, so the real gap may be much wider than r²SCAN's, as it was by 1.5 to 2 eV in our tests of three dioxides.", "r²SCAN+rVV10 can choose the wrong magnetic order, or give one to a crystal that really has none."], "caution": "Some of these results are doubtful; see the notes after them.", "structure": {"cell": {"a": 6.664, "b": 6.746, "c": 8.47, "alpha": 72.74, "beta": 91.36, "gamma": 78.81}, "sites": [["Na", "1a", 0, 0, 0], ["Li", "2i", 0.4575, 0.3476, 0.1643], ["Pu", "1b", 0, 0, 0.5], ["Br", "2i", 0.0889, 0.2687, 0.2101], ["Br", "2i", 0.1415, 0.2243, 0.6717], ["Br", "2i", 0.3736, 0.7498, 0.536], ["Br", "2i", 0.4013, 0.7385, 0.0775]], "relaxed_in": "r²SCAN+rVV10", "starting_structure": "a calculated one from the Alexandria database"}, "values": {"electron_mass_mₑ": "over 50", "electron_masses_by_direction_mₑ": {"at 7° from [01−1]": "over 50", "at 8° from [011]": "over 50", "at 3° from the normal to the bc plane": "over 50"}, "electron_density_of_states_mass_mₑ": 22, "effective_density_of_conduction_states_at_300_K_per_cm3": 2.6e+21, "distance_to_the_next_conduction_band_of_its_spin_eV": 0.08, "hole_mass_mₑ": 5.2, "hole_masses_by_direction_mₑ": {"at 11° from b": 2.5, "at 6° from the normal to the ab plane": 7.6, "at 11° from the normal to the bc plane": 23}, "hole_density_of_states_mass_mₑ": 5.0, "effective_density_of_valence_states_at_300_K_per_cm3": 2.8e+20, "distance_to_the_next_valence_band_of_its_spin_eV": 0.0}, "ground_state": {"method": "r²SCAN+rVV10", "program": "dft", "energy_above_hull_meV_per_atom": 100, "magnetic_order": "antiferromagnetic"}, "notes_on_the_results": {"notes": ["Electrons: 320 mₑ at 7° from [01−1], 1200 at 8° from [011] and over 9500 at 3° from the normal to the bc plane, with a harmonic mean of 740. Their density-of-states mass, with all bands and valleys, is 22.1 mₑ. At the edge's own wavevector, the next band of its spin lies 0.08 eV higher. Among the states within 0.1 eV of the edge, that vertical distance is no smaller.", "HSE06 puts a band edge in another valley, so the masses may differ from these.", "The gap of these bands, 0.35 eV, is well under HSE06's, 0.73, so their edges may be other states than the real ones, or have other shapes.", "The magnetic cell is twice as large as the crystal's primitive cell. That folds the bands, so the next band can be the same one, brought from another wavevector.", "The remaining notes are on the crystal's structure and ground state.", "The crystal's relaxation moved far from the starting structure.", "The ground state's moments on plutonium are the spins alone, without the orbital moments that spin–orbit coupling brings. The real moments on plutonium, and their order, may be quite different, or they may vanish."], "on_the_method": {"known_error": "We have no test on magnets or on bands as narrow as its electrons' and holes', whose masses depend strongly on the functional, and whose real carriers often hop as small polarons."}}, "run_times": {"this_property": ["r²SCAN+rVV10 single point with band energies, 6 runs (24 atoms, 60 k-points, spin-polarised): from 2.5 min (bands at 1 k-point) to 8.9 min (bands at 46 k-points) on 16 vCPUs (Intel Xeon), summing to 31 min.", "BoltzTraP2, band interpolation and Boltzmann transport (24 atoms, 24 bands, 324 irreducible k-points): 6 s on 4 vCPUs (AMD EPYC).", "Together these used 8.3 vCPU-hours."]}}